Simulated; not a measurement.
{"formula": "Na2Sr3NpO6", "space_group": "C2/m", "property": "orbital make-up of the electronic states", "method": {"name": "r²SCAN+U (U = 1 eV on Np), with Löwdin's projections of the states", "program": "dft", "known_error": "We haven't tested it with a U on an f shell, and without a U another choice of orbitals often changes a share by 10 to 60% of itself, and typically moves a centre by 0.1 eV, or by 0.3 for an early metal's d and 0.7 for a metal's p."}, "notes": ["The DFT code projects the states on free atoms' orbitals, made orthogonal by Löwdin's method, and our own script averages over energy, so counts and shares are approximate.", "A shell's centre is the mean energy of the middle 80% of its filled states, over all its element's atoms, and its marks are the means around their 10% and 90% points. Its count includes its share of the bonds, so a formally empty shell has one too.", "What a shell has below the lowest energy that is counted, as in the 2s bands of N, O and F, is left out, so its count can be short.", "Energies are from the valence-band top, and states are counted down to −12 eV. A shell may have gaps between its marks, so its centre is a mean and needn't be a level. Weight in a distant band can pull a mark far out, and the centre too.", "The U lowers the filled states of the shell that it acts on and raises the empty ones, so these figures depend on its size.", "In reality the 5f states of Np are much changed by spin–orbit coupling and by correlation, which are left out, so their figures are only a rough guide.", "The shares of the highest filled and the lowest empty state are means over any states that are degenerate with them. Those within 0.3 eV can differ, since a flatter band nearby can outweigh that state.", "The rest of the states lies in shells that aren't named, such as most elements' outer s, or in no orbital, as between the atoms. Most metals' empty p shells aren't projected on, so their neighbours' counts and shares take in part of that weight.", "The empty d shell of Sr is projected on for the shares, and not for the counts.", "The d shells of Sr and Np are wide enough to take in part of the neighbours' states, so their weight in the filled states can be too high.", "The remaining notes are on the crystal's structure and ground state.", "The ground state's moments on neptunium are the spins alone, without the orbital moments that spin–orbit coupling brings. The real moments on neptunium, and their order, may be quite different, or they may vanish.", "With spin–orbit coupling a gap in r²SCAN+U is usually too narrow, so it needn't be nearer the real one than the gap without.", "r²SCAN+U can choose the wrong magnetic order, or give one to a crystal that really has none."], "caution": "The crystal's structure or ground state is in some doubt; see the notes after the results.", "structure": {"cell": {"a": 6.149, "b": 10.621, "c": 6.074, "beta": 109.38}, "sites": [["Na", "4g", 0, 0.1656, 0], ["Sr", "2c", 0, 0, 0.5], ["Sr", "4h", 0, 0.3254, 0.5], ["Np", "2b", 0, 0.5, 0], ["O", "4i", 0.2823, 0, 0.2402], ["O", "8j", 0.2311, 0.3489, 0.2396]], "relaxed_in": "r²SCAN+U (U = 1 eV on Np)", "starting_structure": "a calculated one from the Alexandria database"}, "values": {"filled_shells": {"Np 6d": {"electrons_per_atom": 1.5, "centre_eV": -3.19, "lower_mark_eV": -3.7, "upper_mark_eV": -2.5}, "Np 5f": {"electrons_per_atom": 3.7, "centre_eV": -0.8, "lower_mark_eV": -2.6, "upper_mark_eV": -0.1}, "O 2p": {"electrons_per_atom": 5.1, "centre_eV": -2.46, "lower_mark_eV": -3.4, "upper_mark_eV": -1.7}}, "shares_within_0.3_eV_of_the_valence_band_top_percent": {"Np 5f": 79, "O 2p": 18, "Sr 4d": 2, "the rest": 1}, "shares_within_0.3_eV_of_the_conduction_band_bottom_percent": {"Np 5f": 86, "Sr 4d": 7, "O 2p": 4, "the rest": 2}, "shares_of_the_highest_filled_state_percent": {"Np 5f": 73, "O 2p": 25, "Sr 4d": 1, "the rest": 1}, "shares_of_the_lowest_empty_state_percent": {"Np 5f": 81, "Sr 4d": 11, "O 2p": 6, "the rest": 2}, "other_spins_edge_below_the_valence_band_top_eV": 1.5, "other_spins_edge_above_the_conduction_band_bottom_eV": 0.36, "top_and_bottom_have_opposite_spins": false}, "ground_state": {"method": "r²SCAN+U", "program": "dft", "energy_above_hull_meV_per_atom": 21, "magnetic_order": "ferromagnetic", "kind_of_order_is_decided_in_this_method": false}, "notes_on_the_results": {"notes": ["The remaining notes are on the crystal's structure and ground state.", "The magnetic order is undecided, since the lowest states are too close to rank with confidence.", "The gap depends on the order: in r²SCAN+U and on the same k-points, another state, with opposed spins and no net moment, has a gap that is 0.07 eV wider.", "The electrons with a U may settle in several states, and this is the lowest that a search found in this cell."]}, "run_times": {"this_property": ["r²SCAN+U single point with density of states, 2 runs (12 atoms, 5×5×5 k-mesh, 1,210-point k-mesh for the density of states, spin-polarised): 99 s to 1.9 min each on 16 vCPUs (Intel Xeon).", "Of these, the runs added for the analysis of the shells (methods run: r²SCAN+U) used 26 vCPU-minutes.", "Of these, the runs added for the analysis of the band edges (methods run: r²SCAN+U) used 31 vCPU-minutes.", "A calculation may also rest on runs that weren't added for it."]}}